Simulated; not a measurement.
{"series": "Capture at the levels of Al_C in diamond", "what_changes": "the charge", "about": "These values are gathered from the members' own records, and the series may have further members that aren't given here. A pair of members is compared in the methods that have both. The methods disagree on it if two put it in opposite orders, each by more than any stated margin, and it's otherwise too close to tell if one is within that margin. Signs are counted likewise. A percentage is null where the mean size is within the margin. Agreement between methods doesn't show that they're right.", "quantities": [{"quantity": "the level above the valence band, in eV", "methods_and_checks": ["DFT, in supercells of 120 to 224 sites, with the screened hybrid HSE06, r²SCAN with 1/ε∞ of exact exchange (DD-r²SCAN), the middle-range hybrid HISS and plain r²SCAN. Each has its own band edges and its own curves, along the line between the two charges' minima. A small v is a vacancy. HSE06's levels passed their lab check, missing 55 measured ones, mostly in Si, Ge and GaN, by 0.13 eV on average (10% of the gap), while HISS's and r²SCAN's failed it. HSE06's differences within a host missed by 0.14 eV, nearly their own mean size, its only three in oxides were about 0.4 eV too shallow, and no gate oxide or silicon nitride was checked."], "members": [{"member": "(+1/0)", "note": "It's outside the gap in r²SCAN.", "HSE06": 0.07, "DD-r²SCAN": 0.17, "HISS": 0.15, "r²SCAN": -0.08}, {"member": "(0/-1)", "note": "Its own record has further notes.", "HSE06": 0.9, "DD-r²SCAN": 1.01, "HISS": 1.09, "r²SCAN": 0.58}], "agreement": {"margin": 0.03, "all methods": {"on_each_pair's_order": {"disagree": 0}}, "DD-r²SCAN against HSE06": {"on_each_member's_sign": {"agree": 2, "disagree": 0}, "on_each_pair's_order": {"disagree": 0}, "mean_difference": 0.105, "mean_absolute_difference_as_percent_of_the_mean_size": 21.6, "mean_absolute_difference_in_changes_between_members_as_percent_of_their_mean_size": 1.2}, "HISS against HSE06": {"on_each_member's_sign": {"agree": 2, "disagree": 0}, "on_each_pair's_order": {"disagree": 0}, "mean_difference": 0.135, "mean_absolute_difference_as_percent_of_the_mean_size": 27.8, "mean_absolute_difference_in_changes_between_members_as_percent_of_their_mean_size": 13.3}, "r²SCAN against HSE06": {"on_each_pair's_order": {"disagree": 0}, "mean_difference": -0.235, "mean_absolute_difference_as_percent_of_the_mean_size": 48.5, "mean_absolute_difference_in_changes_between_members_as_percent_of_their_mean_size": 20.5}}}, {"quantity": "the mean of the two charges' relaxation energies, in eV", "methods_and_checks": ["DFT, in supercells of 120 to 224 sites, with the screened hybrid HSE06, r²SCAN with 1/ε∞ of exact exchange (DD-r²SCAN), the middle-range hybrid HISS and plain r²SCAN. Each has its own band edges and its own curves, along the line between the two charges' minima. A small v is a vacancy. These missed their lab check: 20 in HSE06, mostly in GaN, were too large by 0.17 eV on average (53% of their mean), as an offset and not a factor, though changes within a host were good to 28%."], "members": [{"member": "(+1/0)", "note": "HSE06's rests on an extended curve.", "HSE06": 0.19, "DD-r²SCAN": 0.2, "HISS": 0.27, "r²SCAN": 0.05}, {"member": "(0/-1)", "note": "Its own record has further notes. r²SCAN's rests on an extended curve.", "HSE06": 0.22, "DD-r²SCAN": 0.24, "HISS": 0.3, "r²SCAN": 0.08}], "agreement": {"margin": 0.03, "all methods": {"on_each_member's_sign": {"agree": 2, "disagree": 0}, "on_each_pair's_order": {"agree": 0, "disagree": 0}}, "DD-r²SCAN against HSE06": {"on_each_member's_sign": {"agree": 2, "disagree": 0}, "on_each_pair's_order": {"agree": 0, "disagree": 0}, "mean_difference": 0.015, "mean_absolute_difference_as_percent_of_the_mean_size": 7.3, "mean_absolute_difference_in_changes_between_members_as_percent_of_their_mean_size": null}, "HISS against HSE06": {"on_each_member's_sign": {"agree": 2, "disagree": 0}, "on_each_pair's_order": {"agree": 0, "disagree": 0}, "mean_difference": 0.08, "mean_absolute_difference_as_percent_of_the_mean_size": 39.0, "mean_absolute_difference_in_changes_between_members_as_percent_of_their_mean_size": null}, "r²SCAN against HSE06": {"on_each_member's_sign": {"agree": 2, "disagree": 0}, "on_each_pair's_order": {"agree": 0, "disagree": 0}, "mean_difference": -0.14, "mean_absolute_difference_as_percent_of_the_mean_size": 68.3, "mean_absolute_difference_in_changes_between_members_as_percent_of_their_mean_size": null}}}, {"quantity": "the classical barrier to capturing a hole, in eV, where the level is in the gap and the curves give one under 2.5"}]}